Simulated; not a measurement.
{"property": "core-level binding energies and their shifts (XPS)", "surface": "hydroxylated α-Al₂O₃(0001), with 15.3 bridging OH per nm²", "species": "GaBr3 (gallium tribromide), adsorbed whole. Its Ga is bonded to 1 O of the surface. It accepts 5 hydrogen bonds.", "structure_from": "r²SCAN+rVV10 in our DFT code relaxed it, after a search with a learned potential. It's a structure in which the adsorbate stays whole, but not the lowest. In that functional it lies at -1.99 eV from the clean slab and the free adsorbate.", "series": ["Core levels after adsorption of compounds of Ga on hydroxylated α-Al₂O₃(0001), with 15.3 bridging OH per nm², changing the ligands", "Core levels after adsorption of the compounds MBr3 on hydroxylated α-Al₂O₃(0001), with 15.3 bridging OH per nm², changing the central atom M", "Core levels after adsorption of GaBr3 on the metals, nitrides and oxides that meet in selective deposition, changing the surface"], "slab": "The slab was cut from the bulk crystal, with 4 Al–O₃–Al layers, of which the lowest is held. Each outer Al was replaced by three H. Its back is bare and relaxed. Here its cell has 49 Al, 84 O, 21 H, Ga and 3 Br in all, on 1.37 nm², which makes 0.73 of the added species per nm².", "definition": "A binding energy is the energy that takes one electron out of that atom's core shell, with the other electrons relaxed and the nuclei held, as in the main line of an X-ray photoelectron spectrum (XPS). It counts from the clean face's vacuum level, with the substrate's own lines held where they are on the clean face, as spectra are aligned in practice. A measured spectrum counts from the sample's Fermi level, and so lies several eV lower, so it's the distances between the lines here, the substrate's included, that compare with one. A shift is this line less the other, so that a positive one is a higher binding energy. Its initial-state part is the change in the depth of the shell's Kohn–Sham level without a hole, and its final-state part is the rest, which is negative where the hole is better screened. Satellites, multiplets and vibrations are left out.", "method": "Plane-wave PAW DFT in VASP 6.6.1, in r²SCAN, HSE06 and PBEsol, all on that one structure, with a cutoff of 450 eV, real-space projectors, Gaussian smearing of 0.05 eV, the Γ point, and the Coulomb kernel cut off across the vacuum. The PAW files are Al_GW, O, H, Ga_d and Br_GW. Each energy is the difference of two self-consistent total energies, with and without the hole (ΔSCF). The hole is spherical and has no spin, and the rest of the core is frozen. The runs have no spin. The electron leaves the slab. Our own classical correction turns the thin slab, with a hole in every cell, into a thick solid with one hole. It treats the hole as a charge in a layered dielectric (after Komsa and Pasquarello, Phys. Rev. Lett. 110, 095505, 2013), whose permittivity is the slab's own answer to a field in r²SCAN. With a hole the bands' fillings are held, with few or no empty bands, so VASP's warnings of too few bands and of their order are expected. The energy is minimised until a step gains under 3 meV, or for at most 16 steps (twice, if those still gain over 30), in PBEsol from the ground state's orbitals, and then in each other functional from the last one's. That aims at the state which grows out of the ground state, though where the hole pulls an empty level down, electrons can drift into it. Charges are Bader's, from critic2, and count the hole's own. They're only a rough guide to a shift, since a hole makes its atom's basin swell, and the border between two atoms of one element moves easily. So a species' gain of Bader electrons overstates what the hole draws from the slab, most of all where its atom is bonded to the surface. A bond here is a distance within about 0.4 Å of the sum of two covalent radii.", "scale": "The calculation gives only differences, so each functional is made to match one measured line of each element, which no shift depends on: Ga 2p3/2 at 1116.4 eV from the Fermi level in gallium (as given by the X-Ray Data Booklet), with HSE06 made to match r²SCAN on GaMe3 gas instead; Br 3d5/2 at 77.36 eV in HBr gas (as given by Beach, 1985); O 1s at 539.9 eV in H2O gas (as given by Ozaki et al., 2016); Al 2p3/2 at 72.7 eV from the Fermi level in aluminium (as given by Preobrajenski et al., 2021), with HSE06 made to match r²SCAN on AlCl3 gas instead. ", "known_errors": "Our lab check was on OH, water and small molecules on oxides, half of them on TiO₂. r²SCAN missed 14 measured shifts between two lines of one element in one sample by 0.30 eV on average, or 11% of their mean size (HSE06 by 0.31 eV and PBEsol by 0.29 eV), and by 1.1 at most, and had the right sign in 14 of the 14 of 0.2 eV or more. It missed 4 distances between lines of unlike elements by 0.34 eV on average, or 0.16% (HSE06 by 0.26 eV and PBEsol by 0.53 eV), and by 0.5 at most. That met our own marks. It had no case like this one, with such a species on this sort of substrate, so these values' errors may be larger. The scale of Ga and Al is set in a metallic crystal, and carries over to other materials less well. On such scales r²SCAN's binding energies of gases were off from measurements by -0.1 to +0.1 eV for Sn, -1.2 to -0.3 eV for Ti, -1.1 to -0.3 eV for Cr, +0.3 to +0.4 eV for Fe and +0.2 to +0.9 eV for Co (at most 0.3%), and no other element was tested. A distance between such a line and another element's has that error too, and shifts between like compounds should be surer. On the molecules by which we chose the PAW files, r²SCAN's shifts differed on average from those of all-electron PySCF, whose whole core relaxes, by 0.04 eV for Ga (2%; 4 molecules; 0.29 eV in the final-state part alone), 0.08 eV for Br (3%; 4 molecules; 0.01 eV in the final-state part alone), 0.03 eV for O (2%; 8 molecules; 0.05 eV in the final-state part alone) and 0.15 eV for Al (6%; 6 molecules; 0.09 eV in the final-state part alone). In tests on a few insulators and semiconductors, a line moved by 0.03 eV on average and 0.16 at most with the holes twice as far apart, at the same coverage (21 holes, in PBEsol); by 0.03 eV on average and 0.10 at most with a thicker slab (9 holes, in PBEsol); by 0.01 eV on average and 0.08 at most with a finer k-mesh (15 holes, in PBEsol); by 0.03 eV on average and 0.13 at most with a cutoff of 600 eV and exact projectors (9 holes, in r²SCAN). Between our thin slabs of one compound, the distance of the substrate's own lines from each other varies by up to about 0.4 eV (0.7 in SrTiO₃). No shift of a surface species from a free molecule was checked against measurements, and such a one also has the error of the face's vacuum level. The lines are for this coverage, and include the field of the species in the other cells. In three PBEsol tests outside metals, a quarter of the coverage moved a line by 0.14 to 0.37 eV, or 14 to 27% of the species' change to the vacuum level. A line also depends on its structure: bonds 0.02 Å shorter moved one molecule's Hf 4f by 0.22 eV.", "substrate": {"about": "Its own lines are of a hole on one atom near the clean slab's middle, which is only 4 Å under its outermost atoms, moved by their initial-state shifts to the mean of that element's atoms there.", "binding_energy_eV": {"Al 2p3/2": {"r²SCAN": 77.52, "HSE06": 77.42, "PBEsol": 77.28}, "O 1s": {"r²SCAN": 534.24, "HSE06": 534.16, "PBEsol": 534.34}}, "standard_deviation_of_those_atoms'_levels_in_r²SCAN_eV": {"Al": 0.13, "O": 0.04}, "electronic_permittivity_in_the_slab's_middle_in_r²SCAN": 3.1, "change_of_the_vacuum_level_from_the_clean_face's_in_r²SCAN_eV": 1.13}, "lines": [{"line": "Ga 2p3/2", "atom": "Ga1", "which_is": "Ga in GaBr3, bonded to 3 Br, and to O of the surface", "atoms_like_it_with_itself": 1, "bond_lengths_ang": {"Br": [2.32, 2.33, 2.34], "surface O": [1.92]}, "height_over_the_clean_face's_outermost_heavy_atom_ang": 2.2, "binding_energy_eV": {"r²SCAN": 1123.09, "HSE06": 1123.15, "PBEsol": 1122.87}, "shifts": [{"from": "free GaBr3's Ga bonded to 3 Br", "eV": {"r²SCAN": -2.66, "HSE06": -2.69, "PBEsol": -2.65}, "initial-state_part_in_r²SCAN_eV": -1.86, "final-state_part_in_r²SCAN_eV": -0.8}], "in_r²SCAN": {"bader_charge_without_and_with_the_hole_e": [1.5, 1.72], "species'_gain_of_bader_electrons_with_the_hole": 0.19, "correction_for_the_hole's_images_already_included_eV": 2.53}}, {"line": "Br 3d5/2", "atom": "Br2", "which_is": "Br in GaBr3, bonded to Ga", "atoms_like_it_with_itself": 3, "bond_lengths_ang": {"Ga": [2.33]}, "hydrogen_bonds": ["accepted from O, 2.46 Å from the H", "accepted from O, 2.64 Å from the H"], "height_over_the_clean_face's_outermost_heavy_atom_ang": 3.0, "binding_energy_eV": {"r²SCAN": 73.92, "HSE06": 73.9, "PBEsol": 73.96}, "shifts": [{"from": "free GaBr3's Br bonded to Ga", "eV": {"r²SCAN": -2.43, "HSE06": -2.45, "PBEsol": -2.4}, "initial-state_part_in_r²SCAN_eV": -1.56, "final-state_part_in_r²SCAN_eV": -0.87}], "in_r²SCAN": {"bader_charge_without_and_with_the_hole_e": [-0.53, 0.15], "species'_gain_of_bader_electrons_with_the_hole": 0.14, "range_of_the_like_atoms'_initial-state_shifts_from_this_one_eV": [-0.14, 0.12], "correction_for_the_hole's_images_already_included_eV": 2.55}}, {"line": "O 1s", "atom": "O3", "which_is": "surface O bonded to H and Al, and to Ga of the species", "atoms_like_it_with_itself": 1, "bond_lengths_ang": {"H": [0.99], "Al": [1.94], "species Ga": [1.92]}, "hydrogen_bonds": ["donated to O, 1.94 Å from the H", "donated to O, 2.08 Å from the H"], "height_over_the_clean_face's_outermost_heavy_atom_ang": 0.2, "binding_energy_eV": {"r²SCAN": 536.57, "HSE06": 536.5, "PBEsol": 536.51}, "shifts": [{"from": "the substrate's own line", "eV": {"r²SCAN": 2.33, "HSE06": 2.34, "PBEsol": 2.17}, "initial-state_part_in_r²SCAN_eV": 2.24, "final-state_part_in_r²SCAN_eV": 0.09}], "in_r²SCAN": {"bader_charge_without_and_with_the_hole_e": [-1.44, -0.91], "correction_for_the_hole's_images_already_included_eV": 2.32}}], "agreement_of_the_functionals": {"shifts_whose_sign_they_agree_on": 3, "shifts_whose_sign_they_disagree_on": 0, "their_mean_span": "0.09 eV, or 4% of the shifts' mean size"}, "clean_face's_top_atoms'_binding_energies_in_r²SCAN_eV": ["O bonded to H and 2 Al, 0.0 Å deep: 535.89", "O bonded to 4 Al, 2.2 Å deep: 534.48"], "structure": {"about": "In Å, with z along the outward normal. The atoms with lines are numbered, and the rest of the species and the slab's nearest atoms follow.", "cell_ang": [[12.576, 0.0, 0.0], [-6.288, 10.891, 0.0], [0.0, 0.0, 20.0]], "atoms": ["Ga1 0.00 0.00 0.00", "Br2 0.49 -2.12 0.81", "O3 0.02 0.06 -1.92", "Br -2.09 0.69 0.80", "Br 1.60 1.49 0.80", "H 0.77 0.67 -2.12", "Al 0.28 -1.49 -3.06", "Al -1.60 0.64 -3.45", "H -2.64 -0.05 -1.32", "H -0.53 -2.83 -1.31", "H -1.80 1.96 -1.28", "H 1.12 2.84 -1.30", "H 2.04 -1.95 -1.32", "O -1.75 2.07 -2.24", "O 1.83 -1.94 -2.25", "O 2.71 0.54 -2.20", "O -2.68 -0.34 -2.24", "O 1.37 -0.49 -4.28", "O -0.87 -2.56 -2.17", "H 2.98 0.34 -1.30", "O -1.10 -0.96 -4.26", "O 0.92 2.74 -2.24", "O -0.35 1.74 -4.30", "Al -0.63 3.22 -3.05", "Al 2.99 -0.95 -3.38"]}, "run_times": ["the ground state of a slab in VASP, in PBEsol and then r²SCAN and then HSE06, with its answer to a field (158 atoms): 1,613 s on 16 vCPUs (AMD EPYC).", "a core hole of a slab in VASP, in PBEsol and then r²SCAN and then HSE06, 3 runs (158 atoms): 730 to 1,248 s each on 16 vCPUs (AMD EPYC, Intel Xeon)."]}